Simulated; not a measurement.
{"series": "PtF3* → PtF2* + F*, on the clean faces of conductors", "what_changes": "the face", "about": "These values are gathered from the members' own records, and the series may have further members that aren't given here. A pair of members is compared in the methods that have both. The methods disagree on it if two put it in opposite orders, each by more than any stated margin, and it's otherwise too close to tell if one is within that margin. Signs are counted likewise. A percentage is null where the mean size is within the margin. Agreement between methods doesn't show that they're right.", "quantities": [{"quantity": "the reaction's energy, in eV", "methods_and_checks": ["Plane-wave PAW DFT. rev-vdW-DF2 made the structures and vibrations, from starts that learned potentials proposed, and r²SCAN+rVV10, optB88-vdW and RPBE are single points on those structures. optB88-vdW is close kin to rev-vdW-DF2, so their agreement shows little, and RPBE has no dispersion, so it binds large fragments too weakly. A star marks what is adsorbed. Each fragment is alone in its cell on a clean face, where a film that grows is crowded and rough. Energies are electronic, with no zero-point energy unless they say so. Against 9 binding energies of H, O and small molecules on Ru, Rh and Ir, derived from measurements, the mean absolute error was 0.33 eV (29% of the mean size) in rev-vdW-DF2, 0.49 (43%) in r²SCAN+rVV10, 0.33 (29%) in optB88-vdW and 0.29 (25%) in RPBE. In rev-vdW-DF2, all of them were too strong. RPBE's error is mostly that of NH₃ and two alkanes, which it binds too weakly or not at all. In rev-vdW-DF2, 7 differences between them of over 0.2 eV (0.61 on average) were 25% off, and 100% had the right sign. So rev-vdW-DF2 missed our pass mark (0.2 eV and 25%, with differences under 50% off and 85% right in sign). Trends between faces are barely tested. No measured case had a halogen, a precursor or a large ligand, or was on Mo or a compound. In all 26 whole reactions that were checked against tabulated enthalpies (of metal halides, carbonyls and RuO₄), all four methods put the way from the gaseous precursor to the film too far uphill, by a mean 1.6 to 1.9 eV a molecule (47% to 57% of the mean size). Their spread doesn't show this error, and how it's shared among the steps is unknown."], "members": [{"member": "Pt(111)", "rev-vdW-DF2": 0.32, "r²SCAN+rVV10": 0.26, "optB88-vdW": 0.32, "RPBE": 0.42}, {"member": "PtSi(011)", "rev-vdW-DF2": -1.18, "r²SCAN+rVV10": -1.17, "optB88-vdW": -1.16, "RPBE": -1.26}], "agreement": {"margin": 0.05, "all methods but RPBE": {"on_each_member's_sign": {"agree": 2, "disagree": 0}, "on_each_pair's_order": {"agree": 1, "disagree": 0}}, "all methods": {"on_each_member's_sign": {"agree": 2, "disagree": 0}, "on_each_pair's_order": {"agree": 1, "disagree": 0}}, "r²SCAN+rVV10 against rev-vdW-DF2": {"on_each_member's_sign": {"agree": 2, "disagree": 0}, "on_each_pair's_order": {"agree": 1, "disagree": 0}, "mean_difference": -0.025, "mean_absolute_difference_as_percent_of_the_mean_size": 4.7, "mean_absolute_difference_in_changes_between_members_as_percent_of_their_mean_size": 4.7}, "optB88-vdW against rev-vdW-DF2": {"on_each_member's_sign": {"agree": 2, "disagree": 0}, "on_each_pair's_order": {"agree": 1, "disagree": 0}, "mean_difference": 0.01, "mean_absolute_difference_as_percent_of_the_mean_size": 1.3, "mean_absolute_difference_in_changes_between_members_as_percent_of_their_mean_size": 1.3}, "RPBE against rev-vdW-DF2": {"on_each_member's_sign": {"agree": 2, "disagree": 0}, "on_each_pair's_order": {"agree": 1, "disagree": 0}, "mean_difference": 0.01, "mean_absolute_difference_as_percent_of_the_mean_size": 12.0, "mean_absolute_difference_in_changes_between_members_as_percent_of_their_mean_size": 12.0}}}, {"quantity": "the barrier, as the rise from the reactants to the highest of them, the top and the products, in eV", "methods_and_checks": ["Plane-wave PAW DFT. rev-vdW-DF2 made the structures and vibrations, from starts that learned potentials proposed, and r²SCAN+rVV10, optB88-vdW and RPBE are single points on those structures. optB88-vdW is close kin to rev-vdW-DF2, so their agreement shows little, and RPBE has no dispersion, so it binds large fragments too weakly. A star marks what is adsorbed. Each fragment is alone in its cell on a clean face, where a film that grows is crowded and rough. Energies are electronic, with no zero-point energy unless they say so. Against 15 barriers of small molecules on Ru, Rh, Ir and NiAl, derived from measurements (three are those of functionals that match molecular beams, one of them RPBE), the mean absolute error was 0.41 eV (46% of the mean size) in rev-vdW-DF2, 0.50 (55%) in r²SCAN+rVV10, 0.35 (39%) in optB88-vdW and 0.16 (18%) in RPBE. On average rev-vdW-DF2 put the 7 from the gas 0.56 eV (77%) too low, the 5 splittings on the surface 0.29 eV (31%) too low and the 3 recombinations 0.28 eV (22%) too high. In rev-vdW-DF2, 29 differences between them of over 0.2 eV (0.87 on average) were 58% off, and 86% had the right sign. So rev-vdW-DF2 missed our pass mark (0.2 eV and 25%, with differences under 50% off and 85% right in sign). RPBE met it. Trends between faces are barely tested. No measured case had a halogen, a precursor or a large ligand, or was on Mo or a silicide. In all 26 whole reactions that were checked against tabulated enthalpies (of metal halides, carbonyls and RuO₄), all four methods put the way from the gaseous precursor to the film too far uphill, by a mean 1.6 to 1.9 eV a molecule (47% to 57% of the mean size). Their spread doesn't show this error, and how it's shared among the steps is unknown."], "members": [{"member": "Pt(111)", "rev-vdW-DF2": 0.92, "r²SCAN+rVV10": 0.87, "optB88-vdW": 0.91, "RPBE": 1.13}, {"member": "PtSi(011)", "rev-vdW-DF2": 0.01, "r²SCAN+rVV10": 0.03, "optB88-vdW": 0.0, "RPBE": 0.0}], "agreement": {"margin": 0.05, "all methods but RPBE": {"on_each_member's_sign": {"agree": 1, "disagree": 0, "too_close_to_tell": 1}, "on_each_pair's_order": {"agree": 1, "disagree": 0}}, "all methods": {"on_each_member's_sign": {"agree": 1, "disagree": 0, "too_close_to_tell": 1}, "on_each_pair's_order": {"agree": 1, "disagree": 0}}, "r²SCAN+rVV10 against rev-vdW-DF2": {"on_each_member's_sign": {"agree": 1, "disagree": 0, "too_close_to_tell": 1}, "on_each_pair's_order": {"agree": 1, "disagree": 0}, "mean_difference": -0.015, "mean_absolute_difference_as_percent_of_the_mean_size": 7.5, "mean_absolute_difference_in_changes_between_members_as_percent_of_their_mean_size": 7.7}, "optB88-vdW against rev-vdW-DF2": {"on_each_member's_sign": {"agree": 1, "disagree": 0, "too_close_to_tell": 1}, "on_each_pair's_order": {"agree": 1, "disagree": 0}, "mean_difference": -0.01, "mean_absolute_difference_as_percent_of_the_mean_size": 2.2, "mean_absolute_difference_in_changes_between_members_as_percent_of_their_mean_size": 0.0}, "RPBE against rev-vdW-DF2": {"on_each_member's_sign": {"agree": 1, "disagree": 0, "too_close_to_tell": 1}, "on_each_pair's_order": {"agree": 1, "disagree": 0}, "mean_difference": 0.1, "mean_absolute_difference_as_percent_of_the_mean_size": 23.7, "mean_absolute_difference_in_changes_between_members_as_percent_of_their_mean_size": 24.2}}}]}